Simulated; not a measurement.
{"formula": "Mn3O5F", "space_group": "P-1", "property": "plasma frequency and Fermi velocity", "method": {"name": "r²SCAN+U (U = 1.7 eV on Mn)", "program": "The DFT code and BoltzTraP2 26.3.1", "known_error": "In our tests on 28 metals, its plasma frequencies missed the measured ones by 13% in the median and were mostly too high, most of all in the magnets Fe and FeSn, at 1.7 and 2.6 times the measured."}, "notes": ["BoltzTraP2 interpolated the bands from 626 irreducible k-points. The sums over the Fermi surface are at 300 K, without spin–orbit coupling. The plasma frequency is Drude's, unscreened. All electrons are taken to have one mean free path λ, which isn't calculated. Correlations that make electrons heavier are left out.", "These figures depend on the U, and this method can leave a real Mott insulator metallic.", "These are the figures of the magnetic order that is given, and can change much with that order.", "The remaining notes are on the crystal's structure and ground state.", "r²SCAN+U can choose the wrong magnetic order, or give one to a crystal that really has none."], "caution": "The crystal's structure or ground state is in some doubt; see the notes after the results.", "structure": {"cell": {"a": 5.333, "b": 5.377, "c": 6.886, "alpha": 73.49, "beta": 72.95, "gamma": 73.65}, "sites": [["Mn", "1a", 0, 0, 0], ["Mn", "1b", 0, 0, 0.5], ["Mn", "2i", 0.3486, 0.3339, 0.1594], ["Mn", "2i", 0.3568, 0.307, 0.6686], ["O", "2i", 0.1088, 0.0957, 0.7046], ["O", "2i", 0.2389, 0.2277, 0.9627], ["O", "2i", 0.3054, 0.6895, 0.0013], ["O", "2i", 0.3586, 0.9826, 0.3304], ["O", "2i", 0.4318, 0.4398, 0.3717], ["F", "2i", 0.0334, 0.6065, 0.6811]], "relaxed_in": "r²SCAN+U (U = 1.7 eV on Mn)", "starting_structure": "a calculated one from the Materials Project"}, "values": {"plasma_frequency_eV": 1.52, "rms_fermi_velocity_1e5_m_per_s": 2.59, "resistivity_times_mean_free_path_1e-16_ohm_m2": 58.8, "lowest_plasma_frequency_eV": 1.2, "highest_plasma_frequency_eV": 1.74, "resistivity_times_mean_free_path_along_best_axis_1e-16_ohm_m2": 43.1, "resistivity_times_mean_free_path_along_worst_axis_1e-16_ohm_m2": 88.1, "spin_polarisation_of_current_percent": 100}, "ground_state": {"method": "r²SCAN+U", "program": "dft", "energy_above_hull_meV_per_atom": 33, "magnetic_order": "ferromagnetic", "kind_of_order_is_decided_in_this_method": false}, "notes_on_the_results": {"notes": ["The plasma frequency is 1.74 eV at 12° from [101], 1.56 at 8° from [1−10] and 1.20 at 6° from [11−1], with a root mean square of 1.52.", "The resistivity times λ is 43.1 × 10⁻¹⁶ Ω m² at 15° from [111], 60.7 at 13° from [1−10] and 88.1 at 14° from [11−1], with a harmonic mean of 58.8.", "The mean plasma frequency is 1.52 eV for the majority spin and 0.00 eV for the minority spin, which add in squares. In these sums the two spins have 0.13 and 0.00 states per eV and atom. With one relaxation time, the current's spin polarisation is 100%, in favour of the majority spin.", "The remaining notes are on the crystal's structure and ground state.", "The crystal comes out as a metal with its U, which suits insulators: a U favours moments, and an order of charges or orbitals that would open a gap can be missed."]}, "run_times": {"this_property": ["r²SCAN+U single point with band energies, 4 runs (18 atoms, 528 k-points, spin-polarised): from 58 s (bands at 313 k-points) to 69 s (bands at 320 k-points) on 16 vCPUs (AMD EPYC), summing to 4.1 min.", "BoltzTraP2, band interpolation and Boltzmann transport, 2 runs (18 atoms, 4 bands): 3 s (626 irreducible k-points) and 4 s (244 irreducible k-points) on 4 vCPUs (AMD EPYC).", "Together these used 66 vCPU-minutes."]}}